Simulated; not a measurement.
{"formula": "CaCu2Ga2", "space_group": "I4/mmm", "property": "orbital make-up of the electronic states", "method": {"name": "r²SCAN, with Löwdin's projections of the states", "program": "our DFT code", "known_error": "In our tests on 61 crystals, our DFT code and VASP agreed within 0.05 eV on a centre and 1 point on a share nine times in ten, but another choice of orbitals often changes a share by 10 to 60% of itself, and typically moves a centre by 0.1 eV, or by 0.3 for an early metal's d and 0.7 for a metal's p."}, "notes": ["Our DFT code projects the states on free atoms' orbitals, made orthogonal by Löwdin's method, and our own script averages over energy, so counts and shares are approximate.", "A shell's centre is the mean energy of the middle 80% of its filled states, over all its element's atoms, and its marks are the means around their 10% and 90% points. Its count includes its share of the bonds, so a formally empty shell has one too.", "Energies are from the Fermi level, and states are counted down to −12 eV, or −17 for Ga 4s and Ga 4p. A shell may have gaps between its marks, so its centre is a mean and needn't be a level. Weight in a distant band can pull a mark far out, and the centre too.", "Densities of states are of both spins, and are converged to about 5%, except beside narrow peaks and in dips. Those at the Fermi level are averaged over about 0.1 eV, so beside a steep edge they take in its tail.", "The rest of the states lies in shells that aren't named, such as most elements' outer s, or in no orbital, as between the atoms. Most metals' empty p shells aren't projected on, so their neighbours' counts and shares take in part of that weight.", "The empty d shell of Ca is projected on for the shares, and not for the counts.", "The d shell of Ca is wide enough to take in part of the neighbours' states, so its weight at the Fermi level can be too high."], "structure": {"cell": {"a": 4.227, "c": 9.855}, "sites": [["Ca", "2a", 0, 0, 0], ["Cu", "4d", 0, 0.5, 0.25], ["Ga", "4e", 0, 0, 0.3704]], "relaxed_in": "r²SCAN", "starting_structure": "a calculated one from the Alexandria database"}, "values": {"filled_shells": {"Cu 3d": {"electrons_per_atom": 9.7, "centre_eV": -3.29, "lower_mark_eV": -4.0, "upper_mark_eV": -2.5}, "Ga 4s": {"electrons_per_atom": 1.4, "centre_eV": -6.51, "lower_mark_eV": -8.7, "upper_mark_eV": -1.6}, "Ga 4p": {"electrons_per_atom": 2.8, "centre_eV": -2.6, "lower_mark_eV": -6.0, "upper_mark_eV": -0.4}}, "states_at_the_fermi_level_per_eV_per_atom": 0.45, "mean_states_per_eV_per_atom_in_ranges_from_the_fermi_level": {"−1.5 to 0 eV": 0.45, "−0.3 to 0 eV": 0.46, "0 to 0.3 eV": 0.43, "0 to 1.5 eV": 0.34}, "shares_at_the_fermi_level_percent": {"Ga 4p": 53, "Ca 3d": 22, "Cu 3d": 11, "Ga 4s": 5, "the rest": 9}, "states_at_the_fermi_level_per_eV_per_atom_of_its_element": {"Ca 3d": 0.5, "Cu 3d": 0.12, "Ga 4s": 0.057, "Ga 4p": 0.59}}, "ground_state": {"method": "r²SCAN", "program": "our DFT code", "energy_above_hull_meV_per_atom": 28, "magnetic_order": "none"}, "notes_on_the_results": {"notes": ["Within 1.5 eV of the Fermi level the density of states, per eV and atom and averaged over about 0.1 eV, is highest (0.58) at −1.45 eV. It stays above half of that from −1.93 to +0.93 eV, which reaches beyond those 1.5 eV. Within 1.5 eV of the Fermi level it is lowest (0.28) at the upper end of that range."]}, "run_times": {"this_property": ["Our DFT code, r²SCAN single point with density of states, 2 runs (5 atoms, 9×9×9 k-mesh, 17×17×17 k-mesh for the density of states): 31 to 34 s each on 4 vCPUs (AMD EPYC).", "Of these, the runs added for the analysis of the shells (methods run: r²SCAN) used 2.3 vCPU-minutes.", "Of these, the runs added for the analysis of the Fermi level (methods run: r²SCAN) used 2.1 vCPU-minutes.", "A calculation may also rest on runs that weren't added for it."]}}